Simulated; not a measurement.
{"formula": "Rb5AuBr4", "space_group": "I4/mmm", "property": "effective masses", "method": {"name": "r²SCAN+rVV10 without spin–orbit coupling or phonons, as the bare bands' conductivity masses, averaged over each edge's carriers at 300 K", "program": "The DFT code and BoltzTraP2 26.3.1", "known_error": "In our tests against HSE06 with spin–orbit coupling, r²SCAN's mean masses were 8% off for the electrons of 12 semiconductors and 13% off for the holes of nine, which were mostly too light."}, "notes": ["A carrier's mass is the harmonic mean over directions.", "The distance to the next band is the least at one k-point, among the states within 0.1 eV of the edge.", "Spin–orbit coupling on its heavy atoms can change the masses markedly.", "Values are capped at 50 mₑ. A heavier mass is only rough, and the interpolation's noise can make it far too light.", "Coordinates of k are in the reciprocal axes of the conventional cell.", "The remaining notes are on the crystal's structure and ground state.", "In our tests on compounds of Rh, Ir, Pd, Pt or Au with oxygen or a halogen, the gap in r²SCAN+rVV10 was typically 30 to 50% narrower than HSE06's, which may itself be too wide."], "structure": {"cell": {"a": 4.842, "c": 34.247}, "sites": [["Rb", "2a", 0, 0, 0], ["Rb", "4e", 0, 0, 0.1999], ["Rb", "4e", 0, 0, 0.3997], ["Au", "2b", 0, 0, 0.5], ["Br", "4e", 0, 0, 0.0999], ["Br", "4e", 0, 0, 0.2999]], "relaxed_in": "r²SCAN+rVV10", "starting_structure": "a calculated one from the Alexandria database"}, "values": {"electron_mass_mₑ": 0.53, "electron_masses_by_direction_mₑ": {"in the ab plane": 0.36, "along c": "over 50"}, "electron_density_of_states_mass_mₑ": 1.6, "effective_density_of_conduction_states_at_300_K_per_cm3": 4.9e+19, "conduction_bottom_at": "zone-boundary point k = (0.5, 0, 0.5)", "distance_to_the_next_conduction_band_eV": 1.04, "hole_mass_mₑ": 1.5, "hole_masses_by_direction_mₑ": {"in the ab plane": 1.0, "along c": "over 50"}, "hole_density_of_states_mass_mₑ": 3.7, "effective_density_of_valence_states_at_300_K_per_cm3": 1.8e+20, "valence_top_at": "zone-boundary point k = (0.5, 0, 0.5)", "distance_to_the_next_valence_band_eV": 0.93}, "ground_state": {"method": "r²SCAN+rVV10", "program": "dft", "energy_above_hull_meV_per_atom": 27, "magnetic_order": "none"}, "notes_on_the_results": {"notes": ["Electrons, whose edge lies at the zone-boundary point k = (0.5, 0, 0.5): 0.36 mₑ in the ab plane and over 31000 along c, with a harmonic mean of 0.53. Their density-of-states mass, with all bands and valleys, is 1.56 mₑ. At the edge's own wavevector, the next band lies 1.15 eV higher. Among the states within 0.1 eV of the edge, that vertical distance falls to about 1.04 eV.", "Holes, whose edge lies at the zone-boundary point k = (0.5, 0, 0.5): 1.01 mₑ in the ab plane and 5400 along c, with a harmonic mean of 1.52. Their density-of-states mass, with all bands and valleys, is 3.66 mₑ. At the edge's own wavevector, the next band lies 1.02 eV lower. Among the states within 0.1 eV of the edge, that vertical distance falls to about 0.93 eV."]}, "run_times": {"this_property": ["r²SCAN+rVV10 single point with band energies, 2 runs (10 atoms, 25 k-points): 5 s (bands at 2 k-points) and 8 s (bands at 22 k-points) on 4 vCPUs (AMD EPYC).", "r²SCAN+rVV10 single point with band energies, 5 runs (10 atoms, 25 k-points): from 5 s (bands at 84 k-points) to 24 s (bands at 320 k-points) on 16 vCPUs, summing to 66 s.", "BoltzTraP2, band interpolation and Boltzmann transport (10 atoms, 2 bands, 435 irreducible k-points): 8 s on 4 vCPUs (AMD EPYC).", "Together these used 19 vCPU-minutes."]}}